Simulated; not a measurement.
{"step": "cyclo[C(CH3)(SiH2)CHCHCHCH]* → cyclo[C(CH3)(SiH)CHCHCHCH]* + H*", "face": "HfSi(210)", "about": "Part of a network of reactions for the thermal atomic layer deposition of HfSi on itself. The slab was cut from the crystal at rev-vdW-DF2's lattice (a = 6.878, b = 3.778, c = 5.234 Å), and is 6.0 Å thick, with its lowest 42% of atoms held and Si outermost. In rev-vdW-DF2 it had the lowest surface energy of 39 endings of 9 low-index faces that aren't polar, each in its smallest cell, at chemical potentials midway between those of the film's equilibria with its two neighbouring solids. In rev-vdW-DF2's tests of this slab with Cl, CO and an adatom, a finer k-mesh than the energies' moved an energy of adsorption by up to 0.004 eV (0.2%), a wider cell (where the site was the same) by 0.009 eV (0.5%), and more held layers by 0.07 eV (4.1%), where the percentages are of those energies' mean size.", "method": "Plane-wave PAW DFT in our DFT code. rev-vdW-DF2 made the structures and vibrations, from starts that learned potentials proposed, and r²SCAN+rVV10, optB88-vdW and RPBE are single points on those structures. optB88-vdW is close kin to rev-vdW-DF2, so their agreement shows little, and RPBE has no dispersion, so it binds large fragments too weakly. A star marks what is adsorbed. Each fragment is alone in its cell on a clean face, where a film that grows is crowded and rough. Energies are electronic, with no zero-point energy unless they say so. The slab is Hf24Si24, with its lowest 20 atoms held, in a cell of 1.07 nm² by 25 Å, with a dipole correction. Its k-mesh is 2×2 shifted for structures and 3×3 for energies, which are extrapolated from a Gaussian smearing of 0.2 eV. Each energy had a search for lower electronic states. rev-vdW-DF2's also tested for a magnet, and the other methods have spin only where it found one. Wavenumbers are with the slab held still, so by the reduced mass the stretch of a bond to one of its atoms is too low, by up to about half where that atom is much the lighter. Reactants and products are each at their lowest found, and apart, from runs that aren't among those timed here. Atoms count as bonded within 1.22 times the sum of their covalent radii plus 0.1 Å, and hollows of different stacking aren't told apart.", "search": "The learned potential PET-MAD began 18 scans and 40 guesses with the bonds half made, and refined the lowest, which it also tried at 24 other places. Another learned potential climbed from 32 copies of the lowest tops. DFT tried 3 of the lowest paths, and a lower one may exist. Moves between sites and conformers are taken to be faster than the step. One calculator jumped between all these structures, which is the likely cause of any warning on its trajectory's energy.", "known_errors": ["Against 15 barriers of small molecules on Ru, Rh, Ir and NiAl, derived from measurements (three are those of functionals that match molecular beams, one of them RPBE), the mean absolute error was 0.41 eV (46% of the mean size) in rev-vdW-DF2, 0.50 (55%) in r²SCAN+rVV10, 0.35 (39%) in optB88-vdW and 0.16 (18%) in RPBE. On average rev-vdW-DF2 put the 7 from the gas 0.56 eV (77%) too low, the 5 splittings on the surface 0.29 eV (31%) too low and the 3 recombinations 0.28 eV (22%) too high. In rev-vdW-DF2, 29 differences between them of over 0.2 eV (0.87 on average) were 58% off, and 86% had the right sign. So rev-vdW-DF2 missed our pass mark (0.2 eV and 25%, with differences under 50% off and 85% right in sign). RPBE met it. Trends between faces are barely tested. No measured case had a halogen, a precursor or a large ligand, or was on Mo or a silicide.", "A random 162 steps were searched again on PET-MAD alone, about three times as hard and from another seed. In rev-vdW-DF2 its top was over 0.1 eV lower (about 14% of a typical barrier) in 24, and that much higher in 11. Only 10 of the lower ones were converged saddles that lead to the products, and those were at most 0.5 eV lower.", "As a test of the program alone, VASP made r²SCAN+rVV10 single points on the same structures for 1099 steps of smaller fragments without spin. Its barriers differed from our DFT code's by a mean 0.004 eV (0.6% of their mean size), and by at most 0.03."], "outcome": "The top is a saddle that was converged on DFT's forces, with a negative curvature along its mode. DFT relaxations from its two sides gave the structures before and after it. Those could stop at 0.05 eV/Å, so either may be a shelf and no true minimum.", "top_above_the_reactants_eV": {"rev-vdW-DF2": 0.41, "r²SCAN+rVV10": 0.38, "optB88-vdW": 0.38, "RPBE": 0.09, "range": "0.32 eV, 102% of their mean size (0.03 eV without RPBE)"}, "reaction_energy_eV": {"rev-vdW-DF2": 0.05, "r²SCAN+rVV10": 0.02, "optB88-vdW": -0.01, "RPBE": -0.24, "range": "0.29 eV, of values near zero (0.06 eV without RPBE)", "signs": "differ, but only by RPBE's"}, "rates": {"about": "By transition-state theory, at kT/h over the highest in free energy of the top and the two sides, with no tunnelling, diffusion or count of equivalent paths. Where two fragments meet, a constant is per site, and is to be multiplied by both coverages. The adsorbate's atoms vibrate harmonically on a rigid slab, with imaginary modes and those under 50 cm⁻¹ raised to that, which understates the entropy of what is loosely bound.", "°C": [200, 300, 400], "forward": {"rev-vdW-DF2_zero_point_change_to_the_top_eV": -0.08, "rev-vdW-DF2_prefactor_over_the_top_at_300_°C_per_s": "8.9e+13", "log10_rate_constant_per_s": {"rev-vdW-DF2": [10.3, 11.0, 11.5], "r²SCAN+rVV10": [10.6, 11.3, 11.7], "optB88-vdW": [10.6, 11.3, 11.8], "RPBE": [13.0, 13.1, 13.1], "range": [2.7, 2.1, 1.6], "range_without_RPBE": [0.3, 0.3, 0.3]}}, "backward": {"rev-vdW-DF2_zero_point_change_to_the_top_eV": -0.06, "rev-vdW-DF2_prefactor_over_the_top_at_300_°C_per_s": "1.0e+13", "log10_rate_constant_per_s": {"rev-vdW-DF2": [9.7, 10.4, 10.8], "r²SCAN+rVV10": [9.8, 10.4, 10.8], "optB88-vdW": [9.5, 10.1, 10.6], "RPBE": [9.3, 9.8, 10.2], "range": [0.5, 0.6, 0.6], "range_without_RPBE": [0.3, 0.3, 0.2]}}}, "in_rev-vdW-DF2": {"apart": {"cyclo[C(CH3)(SiH2)CHCHCHCH]*": "Si to 2 Hf and 1 Si; H to 1 Hf; C to 1 Si; C to 2 Hf; C to 1 Hf (×2)", "cyclo[C(CH3)(SiH)CHCHCHCH]*": "Si to 2 Hf and 1 Si; H to 1 Hf; C to 1 Hf (×2)", "H*": "H to 2 Hf"}, "along_the_path": {"before": {"eV_against_the_top_on_the_structures_mesh": -0.35, "parting_Si6–H7_Å": 1.57, "bonded": "Si to 2 Hf and 1 Si; H to 1 Hf (×2); C to 1 Hf"}, "top": {"eV_against_the_top_on_the_structures_mesh": 0.0, "parting_Si6–H7_Å": 2.16, "bonded": "Si to 2 Hf and 1 Si; H to 1 Hf (×2); C to 1 Hf"}, "after": {"eV_against_the_top_on_the_structures_mesh": -0.33, "parting_Si6–H7_Å": 2.96, "bonded": "Si to 2 Hf and 1 Si; H to 2 Hf; H to 1 Hf; C to 1 Hf"}}, "at_the_top": {"bonds_to_the_slab_Å": {"Si6–Si(s)": [2.31], "Si6–Hf(s)": [2.59, 2.83], "H7–Hf(s)": [1.97], "H8–Hf(s)": [2.19], "C11–Hf(s)": [2.79]}, "own_bonds_Å": {"C1–C5": 1.54, "C5–Si6": 1.95, "Si6–H8": 1.62, "C5–C9": 1.5, "C9–C11": 1.38, "C11–C13": 1.45, "C5–C15": 1.49, "C13–C15": 1.36}, "bader_charge_e": -0.76, "bader_charges_e": {"C1": 0.04, "C5": -0.54, "Si6": 0.97, "C9": -0.14, "C11": -0.14, "C13": -0.03, "C15": -0.06}, "work_function_eV": {"clean": 4.4, "with_it": 3.85}, "d_band_centre_of_the_bonded_atoms_when_clean_eV": 1.4, "largest_move_of_a_slab_atom_Å": 0.22, "wavenumbers_cm-1": "762i 55 69 79 123 162 177 202 254 270 311 326 372 440 529 563 568 704 728 775 797 837 858 900 922 947 1000 1039 1043 1065 1142 1178 1260 1347 1355 1365 1425 1440 1447 1489 1514 2935 3000 3011 3043 3106 3107 3126", "structure_Å": "C1 0.00 0.00 4.06; H2 0.12 -1.03 3.70; H3 0.98 0.37 4.40; H4 -0.68 -0.02 4.93; C5 -0.57 0.90 2.96; Si6 0.55 0.84 1.37; H7 0.15 -1.22 0.91; H8 1.91 1.65 1.75; C9 -1.92 0.50 2.44; H10 -2.21 -0.53 2.26; C11 -2.75 1.60 2.44; H12 -3.82 1.59 2.20; C13 -2.02 2.75 2.94; H14 -2.41 3.76 3.00; C15 -0.76 2.35 3.28; H16 0.04 2.98 3.67; Hf(s) 0.30 -0.42 -0.88; Hf(s) 2.40 2.17 -0.32; Si(s) -0.41 2.27 -0.17; Hf(s) -2.74 1.04 -0.30"}}, "run_times": ["a search for a fragment's poses with the learned potential PET-MAD (64 atoms): 454 s on 16 vCPUs (AMD EPYC).", "a search for a step's saddles with the learned potential PET-MAD (64 atoms): 982 s on 16 vCPUs (Intel Xeon).", "rev-vdW-DF2 search for a saddle and its ends in our DFT code, with the learned potential PET-MAD choosing the steps, 2 runs (64 atoms): 702 to 731 s each on 16 vCPUs (AMD EPYC, Intel Xeon).", "rev-vdW-DF2 relaxation of a slab in our DFT code (48 atoms): 69 s on 16 vCPUs (Intel Xeon).", "rev-vdW-DF2 single point on a slab in our DFT code, with a search for lower electronic states, 3 runs (48 to 64 atoms): 46 to 401 s each on 16 vCPUs (AMD EPYC, Intel Xeon).", "r²SCAN+rVV10 single point on a slab in our DFT code, with a search for lower electronic states, 2 runs (48 to 64 atoms): 94 to 173 s each on 16 vCPUs (AMD EPYC).", "optB88-vdW single point on a slab in our DFT code, with a search for lower electronic states, 2 runs (48 to 64 atoms): 55 to 69 s each on 16 vCPUs (AMD EPYC, Intel Xeon).", "RPBE single point on a slab in our DFT code, with a search for lower electronic states, 2 runs (48 to 64 atoms): 33 to 34 s each on 16 vCPUs (AMD EPYC).", "searches for saddles and their ends with a learned potential, and not DFT (64 atoms): 27 s on one shared H100.", "rev-vdW-DF2 force constants of an adsorbate by finite differences in our DFT code, 3 runs (64 atoms): 434 to 906 s each on 16 vCPUs (Intel Xeon)."]}